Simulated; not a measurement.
{"what": "The least recoil energy that knocks S off a surface, as in sputtering and in the ion step of plasma atomic layer etching", "surface": "bare Cu(110), then modified (added S: 12 in the cell, or 16.7 per nm²)", "kick": "It's given to the S atom, along the outward normal.", "series": "Other records change the material, its ending, the modifier, its coverage, the kicked atoms or the angle.", "method": "Born–Oppenheimer molecular dynamics in plane-wave PAW DFT, with r²SCAN in VASP, a cutoff of 400 eV and no dipole correction. It has a shifted 2×2 mesh, Gaussian smearing of 0.2 eV, whose free energy it follows, and the PAW files Cu and S.", "search": "The kicked atoms are given one common velocity, and the rest start still, at 0 K. Velocity Verlet moves them on VASP's forces, with no thermostat and a time step that keeps each move under about 0.1 Å. As bonds stretch, the electrons are solved again from spin-polarised starts, and a lower state is taken. A trial near the threshold then goes back to about where that state became the lower. The energy that it still gains is added to the outward motion of the kicked atoms and their ligands. A trial ends once the leading atom has turned back, or has come clear, with whatever it carries, by 2.5 Å more than the covalent radii's sum and at least 4 Å, or by 0.8 Å less once it's over the whole slab and pulled by under 0.2 eV/Å. One that does neither in 1.6 ps or 700 steps, or that nears the slab's next image, counts as not leaving. One that is clear counts as leaving if it has energy to spare. That is its kinetic energy along the normal, less the binding that remains and the numerical drift of the total energy, of which a hot molecule, or one with atoms that weren't kicked, is charged only its rise's share. The binding comes from the slab and the fragment calculated apart, each neutral and as it stands. Kicks are tried until one that takes it off and one that doesn't lie within 6%. That assumes that a stronger kick never does less, which can fail where the atom runs into others or can take them with it. Where that seemed likely, a weaker kick was tried too.", "limits": "This is one site and one direction, and counts only the first flight. What leaves is taken to be neutral, and the electrons stay in their lowest state that was found. Their total spin is free to change, which a real flight may be too quick for, and would then cost more. There are no vibrations, which would spread the threshold, and no spin–orbit coupling, which would lower it for a heavy open-shell atom. It isn't the ion energy at which sputtering begins, since an ion passes on only part of its energy, and that has to be turned outwards.", "check_against_measurements": "Three thresholds in r²SCAN were checked against electron-beam damage. A threshold's largest part is the energy to free an atom, which was checked by 24 elements' cohesive energies, without zero-point or spin–orbit terms. In r²SCAN those are a mean of 0.36 eV (6%) off, and the differences between elements 0.51 eV (25%), of which 94% have the right sign. The three thresholds meet the marks that were set beforehand, but those differences miss theirs, of 20%, so a comparison between elemental solids is rough. Its bonds to other elements weren't checked.", "slab": "Cu₆₄S₁₂, over 72 Å². The slab was cut from the bulk crystal, with 8 atomic layers. The lowest 3 are held at the bulk's places. The modified layer is the lowest, in r²SCAN+rVV10 in our DFT code, of those that learned potentials proposed after 12,587 trial structures. A plasma leaves a layer that is less ordered, and often thicker. Its lattice is r²SCAN+rVV10's, from our DFT code. Its free atoms were relaxed in r²SCAN in VASP, to a largest force of 0.04 eV/Å.", "threshold_in_r²SCAN": {"eV": 5.58, "between_eV": [5.435, 5.734], "found": "as the middle of those two kicks, to within 2.7%", "the_S_leaves_just_above_it_as": "S", "ratio_to_the_frozen_removal_energy": 1.09}, "the_kicked_atoms": {"about": "In r²SCAN, before the kick. Bonds are judged by distance, up to 1.25 times the covalent radii's sum, but none is counted between a compound's cations, and only one for an H on a non-metal. Bader's charges scatter by about 0.1 e between like atoms.", "kicked_mass_Da": 32.1, "depth_of_the_S_under_the_highest_atom_Å": 0.0, "bonds_to_the_rest_Å": {"S–Cu": [2.21, 2.23, 2.29, 2.36]}, "Bader_charges_e": {"the_kicked_S": -0.67, "mean_of_the_atoms_that_hold_it": {"Cu": 0.51}}}, "frozen_removal_energy": {"about": "The energy to take the kicked atoms far away with every atom frozen, theirs and the slab's, as single points on the r²SCAN structure. The slab and the free atoms are each neutral, and each the lowest that a few starting spins led to. The other methods start from r²SCAN's electronic states, and only rVV10 has long-range dispersion. Nothing relaxes, so it's more than a desorption energy.", "eV": {"r²SCAN": 5.1, "r²SCAN+rVV10": 5.31, "PBEsol": 5.55, "RPBE": 4.25}, "the_methods": "agree that it costs energy", "spread_eV": 1.3, "spread_%_of_r²SCAN's": 25.5, "moments_in_r²SCAN_μB": {"free S": 2, "the slab that is left": 0.0}}, "trials_in_r²SCAN": [{"kick_eV": 5.435, "outcome": "the S turned back", "after_fs": 178, "steps_calculated": 56, "highest_rise_Å": 3.08, "gained_by_changes_of_spin_state_eV": 0.02, "drift_of_the_total_energy_%_of_the_kick": 0.1}, {"kick_eV": 5.734, "outcome": "S leaves", "after_fs": 134, "steps_calculated": 47, "highest_rise_Å": 3.57, "kinetic_energy_along_the_normal_eV": 0.21, "binding_that_remains_eV": 0.18, "spare_eV": 0.03, "gained_by_changes_of_spin_state_eV": 0.01, "drift_of_the_total_energy_%_of_the_kick": -0.1}, {"kick_eV": 7.446, "outcome": "S leaves", "after_fs": 71, "steps_calculated": 40, "highest_rise_Å": 3.38, "kinetic_energy_along_the_normal_eV": 2.22, "binding_that_remains_eV": 0.17, "spare_eV": 2.05, "gained_by_changes_of_spin_state_eV": 0.01, "drift_of_the_total_energy_%_of_the_kick": 0.1}], "the_slowest_flight_that_left": {"about": "In r²SCAN, after the kick of 5.734 eV. The rise, the kinetic energy and the pull are along the normal, for the centre of mass of the kicked atoms with any ligands that hung on them, less any that have broken away. Their moment is that within the PAW spheres, which hold only part of it.", "columns": ["fs", "rise_Å", "kinetic_energy_eV", "the_cell's_potential_energy_eV", "pull_back_eV_per_Å", "moment_μB"], "rows": [[9.11, 0.52, 5.07, 0.66, 2.27, 0.0], [19.53, 1.06, 3.59, 2.08, 3.04, 0.0], [32.38, 1.58, 2.21, 3.35, 2.0, 0.6], [45.71, 2.02, 1.43, 4.03, 1.52, 0.74], [66.15, 2.54, 0.78, 4.63, 1.0, 0.88], [91.38, 3.01, 0.43, 4.94, 0.56, 0.96], [129.6, 3.53, 0.22, 5.03, 0.26, 0.98]], "hardest_pull_eV_per_Å": 3.05, "at_a_rise_of_Å": 1.14, "as_S_comes_clear": {"angle_from_the_normal_deg": 30, "kinetic_energy_of_its_sideways_motion_eV": 0.07, "kinetic_energy_of_the_slab_eV": 0.42, "largest_move_of_an_atom_of_the_slab_Å": 0.39}}, "least_energy_of_a_particle_that_could_give_the_kick": {"about": "By the kinematics of one elastic head-on collision, from the r²SCAN threshold. They hold only for one direct hit from behind the atom, as by an electron that has crossed a thin foil, and aren't thresholds for a plasma's ions.", "an_ion_eV": {"He": 14.1, "Ne": 5.89, "Ar": 5.65, "Kr": 6.98, "Xe": 8.85}, "an_electron_keV": 76.0}, "tests_of_the_method": {"The frozen removal energy in r²SCAN on a Γ-centred 3×5 mesh": {"eV": 5.06, "difference_eV": -0.04, "difference_%": -0.8}}, "structure": {"about": "In Å, with atoms counted from 0.", "cell": [[10.07, 0.0, 0.0], [0.0, 7.121, 0.0], [0.0, 0.0, 26.0]], "symbols": ["Cu", "Cu", "Cu", "Cu", "Cu", "Cu", "Cu", "Cu", "Cu", "Cu", "Cu", "Cu", "Cu", "Cu", "Cu", "Cu", "Cu", "Cu", "Cu", "Cu", "Cu", "Cu", "Cu", "Cu", "Cu", "Cu", "Cu", "Cu", "Cu", "Cu", "Cu", "Cu", "Cu", "Cu", "Cu", "Cu", "Cu", "Cu", "Cu", "Cu", "Cu", "Cu", "Cu", "Cu", "S", "S", "S", "Cu", "Cu", "Cu", "Cu", "Cu", "Cu", "Cu", "Cu", "Cu", "Cu", "Cu", "Cu", "Cu", "Cu", "Cu", "Cu", "Cu", "Cu", "Cu", "Cu", "S", "S", "S", "S", "S", "S", "S", "S", "S"], "positions": [[1.259, 1.78, 2.0], [1.259, 5.34, 2.0], [3.776, 1.78, 2.0], [3.776, 5.34, 2.0], [6.294, 1.78, 2.0], [6.294, 5.34, 2.0], [8.811, 1.78, 2.0], [8.811, 5.34, 2.0], [2.518, 3.56, 3.259], [2.518, 0.0, 3.259], [5.035, 3.56, 3.259], [5.035, 0.0, 3.259], [7.552, 3.56, 3.259], [7.552, 0.0, 3.259], [0.0, 3.56, 3.259], [0.0, 0.0, 3.259], [3.776, 5.34, 4.518], [3.776, 1.78, 4.518], [6.294, 5.34, 4.518], [6.294, 1.78, 4.518], [8.811, 5.34, 4.518], [8.811, 1.78, 4.518], [1.259, 5.34, 4.518], [1.259, 1.78, 4.518], [5.038, 0.0, 5.783], [7.556, 0.0, 5.842], [-0.006, 0.0, 5.805], [2.513, 0.0, 5.788], [6.297, 1.78, 7.059], [8.783, 1.778, 7.119], [1.263, 1.78, 7.052], [3.784, 1.778, 7.054], [7.526, 3.56, 8.456], [0.03, 3.56, 8.312], [2.542, 3.56, 8.294], [5.052, 3.56, 8.253], [8.1, 3.563, 11.042], [1.232, 5.337, 9.743], [3.825, 5.334, 9.662], [5.742, 1.809, 11.655], [1.682, 0.0, 12.749], [4.016, 0.002, 13.829], [7.786, -1.378, 13.345], [10.41, -2.181, 13.424], [2.457, 7.12, 10.621], [5.916, 0.003, 10.319], [2.404, 1.7, 14.111], [5.038, 3.56, 5.784], [7.556, 3.56, 5.839], [-0.008, 3.56, 5.798], [2.513, 3.56, 5.793], [6.297, 5.34, 7.059], [8.783, 5.342, 7.118], [1.262, 5.34, 7.052], [3.784, 5.342, 7.054], [7.511, 7.121, 8.468], [0.016, 7.121, 8.328], [2.532, 7.12, 8.287], [5.054, 7.12, 8.26], [8.084, 7.121, 11.003], [1.232, 8.903, 9.743], [3.825, 8.907, 9.661], [5.741, 5.321, 11.658], [2.499, 3.56, 12.926], [4.94, 3.564, 13.503], [7.784, 1.379, 13.344], [10.409, 2.181, 13.423], [2.452, 10.679, 10.664], [9.038, 8.92, 9.604], [5.946, 3.565, 10.294], [-0.643, 0.001, 12.778], [-1.396, 3.561, 13.196], [9.038, 5.323, 9.604], [5.652, 5.553, 13.866], [2.404, -1.699, 14.11], [5.651, 1.573, 13.863]], "held_atoms": [0, 1, 2, 3, 4, 5, 6, 7, 8, 9, 10, 11, 12, 13, 14, 15, 16, 17, 18, 19, 20, 21, 22, 23], "kicked_atoms": [46], "direction_of_the_kick": [0, 0, 1], "moves_of_over_0.2_Å_by_the_end_of_the_trial_at_5.734_eV": {"Cu 41": [-0.05, -0.16, 0.35], "Cu 42": [0.19, -0.04, 0.06], "S 46": [-0.61, -0.15, 3.57], "Cu 65": [-0.18, 0.11, 0.01], "Cu 66": [0.11, -0.03, 0.38], "S 70": [0.05, 0.16, 0.27], "S 74": [-0.06, 0.01, 0.31], "S 75": [-0.27, 0.04, 0.0]}}, "run_times": ["r²SCAN relaxation in VASP (76 atoms): 3,331 s on 32 vCPUs (AMD EPYC).", "single point in VASP (r²SCAN), 6 runs (75 to 76 atoms): 375 to 4,657 s each on 32 vCPUs (AMD EPYC, Intel Xeon).", "single points of a free atom or molecule in VASP, in several spin states (r²SCAN) (1 atoms): 117 s on 16 vCPUs (AMD EPYC).", "a leg of a r²SCAN trajectory in VASP, 10 runs (76 atoms): 3,756 to 10,915 s each on 32 vCPUs (AMD EPYC, Intel Xeon).", "single points in VASP (r²SCAN, r²SCAN+rVV10, PBEsol, RPBE), 2 runs (75 to 76 atoms): 675 to 806 s each on 32 vCPUs (AMD EPYC, Intel Xeon).", "single points of a free atom or molecule in VASP, in several spin states (r²SCAN, r²SCAN+rVV10, PBEsol, RPBE) (1 atoms): 101 s on 16 vCPUs (AMD EPYC).", "r²SCAN single point in VASP, with Bader's charges by critic2 (76 atoms): 312 s on 32 vCPUs (AMD EPYC)."]}